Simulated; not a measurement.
{"formula": "Li3UO4", "space_group": "I4/mmm", "property": "electronic permittivity and Born charges", "method": {"name": "HSE06 perturbation theory, with the ions held, on the structure from r²SCAN+U (U = 1 eV on uranium), in its magnetic order and averaged over that order's domains", "program": "dft", "known_error": "In our tests of HSE06 on 15 magnetic insulators, beside four in which it gave no value or didn't finish, the electronic permittivity was typically 6% from the measured one, and no crystal's mean error was much over 10%, except in two compounds of Eu, whose values were 20 and 51% too high."}, "notes": ["The indices and the reflectance, at normal incidence, hold well below the gap and above the vibrations, and the polarisability is by Clausius and Mossotti's relation. A single permittivity is a mean over directions, and the single index and the reflectance follow from the mean electronic permittivity. The principal indices are listed lowest first, and the birefringence is their spread.", "Tensors have x along a and y in the plane of a and b, and a Born tensor is that of the atom at its site's listed position, with a row for each direction of the field. An element's sites are numbered in the structure's order.", "The structure's stability wasn't tested in HSE06.", "The values leave out spin–orbit coupling.", "The remaining notes are on the crystal's structure and ground state.", "The ground state's moments on uranium are the spins alone, without the orbital moments that spin–orbit coupling brings. The real moments on uranium, and their order, may be quite different, or they may vanish.", "In our tests on UO₂, CeO₂ and CeF₃, the gap in r²SCAN+U was about 1 to 3 eV too narrow (against the measured gaps in Chen and Kaltsoyannis, J. Phys. Chem. C 126, 11426, 2022; Lukens et al., Chemical Science, 2023; and Itoh et al., Journal of Luminescence, 2009).", "With spin–orbit coupling a gap in r²SCAN+U is usually too narrow, so it needn't be nearer the real one than the gap without.", "r²SCAN+U can choose the wrong magnetic order, or give one to a crystal that really has none."], "values": {"electronic_permittivity": 3.79, "refractive_index": 1.95, "principal_refractive_indices": [1.942, 1.942, 1.956], "birefringence": 0.014, "reflectance_below_the_gap": 0.103, "electronic_polarisability_Å3_per_formula_unit": 9.63, "electronic_permittivity_tensor": [[3.77, 0, 0], [0, 3.77, 0], [0, 0, 3.82]], "born_charges_e": [{"site": "Li1", "mean": 1.19, "tensor": [[1.1, 0, 0], [0, 1.1, 0], [0, 0, 1.36]]}, {"site": "Li2", "mean": 1.07, "tensor": [[1.05, 0, 0], [0, 1.05, 0], [0, 0, 1.1]]}, {"site": "U", "mean": 5.6, "tensor": [[5.45, 0, 0], [0, 5.45, 0], [0, 0, 5.89]]}, {"site": "O1", "mean": -2.47, "tensor": [[-4.76, 0, 0], [0, -1.31, 0], [0, 0, -1.35]]}, {"site": "O2", "mean": -1.99, "tensor": [[-1.29, 0, 0], [0, -1.29, 0], [0, 0, -3.38]]}]}, "structure": {"cell": {"a": 4.473, "c": 8.368}, "sites": [["Li", "2a", 0, 0, 0], ["Li", "4d", 0, 0.5, 0.25], ["U", "2b", 0, 0, 0.5], ["O", "4c", 0, 0.5, 0], ["O", "4e", 0, 0, 0.2601]], "relaxed_in": "r²SCAN+U (U = 1 eV on uranium)", "starting_structure": "a calculated one from the Materials Project"}, "ground_state": {"method": "r²SCAN+U", "program": "dft", "energy_above_hull_meV_per_atom": 0, "magnetic_order": "antiferromagnetic"}, "run_times": {"this_property": ["HSE06 single point (16 atoms, 32 k-points, spin-polarised): 61 s on 16 vCPUs (Intel Xeon).", "HSE06 DFPT permittivity and Born charges with their ground state (16 atoms, 32 k-points, spin-polarised): 8.9 min on 16 vCPUs (Intel Xeon).", "Together these used 2.6 vCPU-hours."]}}